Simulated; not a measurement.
{"material": "amorphous Si₇₇C₂₃ at 2.157 g/cm³", "family": "covalent amorphous films", "design": {"base": "Si", "second": "C", "second_percent": 23, "third": null, "third_percent": 0, "fourth": null, "fourth_percent": 0, "packing": 89}, "nominal_atomic_percent": {"C": 23.0, "Si": 77.0}, "method": "One cell of this glass, which learned potentials quenched from the melt and DFT then relaxed. One cell's values scatter about the glass's. Springs hindered gas molecules from forming while it was hot, and where there is Si they also hinder any O from bonding to C or H. The density is an input. So fast a quench leaves far more dangling bonds than a real film has, and the composition may really crystallise or unmix. VASP then calculated the cells in r²SCAN+rVV10 at one k-point, without spin. A cell counts as relaxed if no force is over 0.15 eV/Å. A learned potential proposes how the ions follow a strain or a field, and directions in which it slides are pinned. That can leave one cell's modulus a fifth too high. The moduli are Voigt's averages, an upper bound. Neighbours are counted within 0.4 Å of the sum of their covalent radii but not across four-membered rings, and their means are over the atoms other than hydrogen. The mean bond length averages each kind of bond's median, and leaves out bonds to hydrogen. The formation energy is from the elements' crystals and molecules, whose runs had their own cutoff and k-meshes, with no correction. The electrons' responses are plain r²SCAN's. The spectrum is of independent electrons on a finer mesh, with the empty bands raised by HSE06's shift. The index is at 633 nm, from ε∞ in a finite field, with that spectrum's dispersion. A defect's absorption can pull a cell's index below √ε∞.", "check_against_measurements": {"summary": "Against measurements on deposited films, at their measured densities, this method's mean error, and its root-mean-square error in a change, were: Young's modulus 15% high and 31% (9 cases, and 4 with no value); index 31% high and 76% (10 cases, and 7 with no value); dielectric constant κ 4% low and 23% (13 cases, and 1 with no value). Over amorphous materials of all sorts, they were 1% high and 2% for 50 bond lengths, and 1% high and 13% for 53 coordination numbers. The index did no better than predicting no change. No formation energy or thermal conductivity was compared.", "properties": {"Young's modulus": {"bar": "missed, with an error in a change of 31%, against a bar of 22% and 143% for predicting no change", "least_change_taken_as_resolved": "37%"}, "dielectric constant κ": {"bar": "missed, with an error in a change of 23%, against a bar of 15% and 40% for predicting no change", "least_change_taken_as_resolved": "27%"}, "mean bond length": {"bar": "missed, with an error in a change of 2.7% among films, against a bar of 2% and 22% for predicting no change", "least_change_taken_as_resolved": "4%"}, "mean coordination number": {"bar": "missed, with an error in a change of 13% (15% among films), against a bar of 10% and 69% for predicting no change", "least_change_taken_as_resolved": "17%"}}, "failed": {"refractive index": "an error in a change of 76%, against a bar of 3.5% and 18% for predicting no change"}}, "atoms_in_the_cell": {"C": 23, "Si": 77}, "density_g_per_cm3": 2.157, "youngs_modulus_gpa": 106.507, "mean_coordination": 3.96, "mean_bond_length_angstrom": 2.18, "formation_energy_ev_per_atom": 0.323, "pressure_gpa": -3.817, "bulk_modulus_gpa": 55.776, "shear_modulus_gpa": 45.064, "failures": [], "structure_from_the_learned_potential": {"cubic_cell_side_angstrom": 12.336, "positions_angstrom": {"C": [[7.043, 8.393, 2.216], [8.167, 9.145, 11.818], [4.31, 6.996, 2.123], [5.514, 7.791, 11.817], [11.98, 9.448, 0.562], [2.65, 6.699, 11.632], [2.854, 9.262, 0.484], [0.972, 9.593, 3.284], [4.277, 9.91, 2.987], [2.311, 11.634, 4.472], [2.933, 8.688, 5.655], [3.085, 3.598, 11.166], [5.612, 7.925, 4.821], [2.45, 4.661, 1.533], [2.376, 5.509, 8.858], [3.468, 0.125, 1.522], [12.029, 5.135, 12.096], [4.783, 6.088, 7.074], [5.476, 4.661, 0.649], [3.162, 5.788, 4.525], [5.882, 10.669, 0.614], [5.108, 5.392, 10.098], [1.187, 7.052, 1.873]], "Si": [[7.542, 9.82, 10.142], [4.214, 2.531, 8.042], [0.318, 10.403, 6.956], [1.884, 7.262, 8.388], [9.246, 7.612, 11.928], [1.697, 3.109, 2.266], [9.998, 2.432, 10.491], [9.859, 4.237, 8.939], [9.903, 0.436, 7.032], [2.302, 1.327, 7.525], [2.728, 6.178, 2.706], [0.558, 11.434, 3.711], [12.018, 11.417, 10.308], [11.254, 11.192, 0.251], [4.538, 1.454, 0.601], [11.688, 3.711, 7.206], [3.798, 9.874, 6.907], [6.974, 11.719, 11.668], [4.342, 2.341, 10.476], [8.291, 8.803, 6.265], [7.501, 4.639, 8.246], [2.705, 9.804, 4.081], [5.806, 6.404, 8.667], [3.259, 5.332, 10.453], [7.546, 6.592, 2.663], [0.573, 5.137, 8.682], [6.155, 5.072, 6.184], [12.238, 6.029, 6.538], [3.024, 2.538, 4.129], [5.988, 9.592, 5.726], [5.886, 5.954, 11.675], [3.808, 3.746, 0.564], [11.926, 3.211, 11.827], [4.071, 7.142, 5.568], [2.305, 11.651, 6.376], [11.372, 5.634, 10.324], [5.48, 5.499, 2.311], [10.591, 7.807, 10.038], [8.622, 9.51, 2.561], [10.596, 8.383, 1.333], [0.935, 0.971, 9.436], [11.75, 2.749, 1.836], [1.925, 5.042, 5.758], [9.902, 9.631, 4.684], [7.223, 6.92, 5.083], [3.594, 0.335, 3.515], [12.31, 9.162, 11.02], [1.207, 8.932, 1.536], [2.222, 8.567, 11.08], [6.845, 1.334, 0.669], [8.647, 5.545, 0.783], [10.896, 4.976, 1.344], [12.062, 8.45, 4.285], [3.876, 7.637, 0.421], [4.028, 10.625, 1.22], [11.201, 11.487, 5.402], [5.447, 11.16, 3.867], [5.286, 8.34, 3.034], [1.384, 5.844, 0.432], [10.799, 10.994, 8.336], [4.543, 4.43, 4.289], [6.944, 11.541, 1.982], [9.252, 9.188, 8.523], [1.68, 2.314, 11.243], [6.227, 3.824, 10.08], [1.169, 8.28, 6.289], [3.454, 4.796, 7.534], [11.185, 1.769, 8.516], [1.9, 1.074, 0.953], [1.379, 2.741, 5.858], [6.618, 8.926, 0.467], [7.102, 3.794, 0.043], [11.809, 6.793, 2.615], [5.64, 8.403, 9.971], [8.893, 10.701, 0.309], [3.507, 8.901, 9.102], [12.147, 0.39, 1.814]]}}, "structure_relaxed_by_dft": {"cubic_cell_side_angstrom": 12.336, "positions_angstrom": {"C": [[7.046, 8.399, 2.221], [8.159, 9.125, 11.796], [4.315, 7.009, 2.131], [5.508, 7.791, 11.816], [11.964, 9.429, 0.537], [2.665, 6.693, 11.631], [2.844, 9.28, 0.476], [0.967, 9.629, 3.256], [4.278, 9.931, 2.982], [2.309, 11.656, 4.472], [2.933, 8.705, 5.642], [3.083, 3.585, 11.179], [5.623, 7.944, 4.831], [2.441, 4.677, 1.538], [2.398, 5.453, 8.856], [3.464, 0.149, 1.517], [12.014, 5.158, 12.078], [4.789, 6.09, 7.088], [5.492, 4.658, 0.669], [3.17, 5.799, 4.53], [5.87, 10.678, 0.611], [5.12, 5.354, 10.109], [1.187, 7.064, 1.868]], "Si": [[7.525, 9.8, 10.11], [4.327, 2.444, 8.014], [0.29, 10.407, 6.954], [2.133, 7.148, 8.161], [9.229, 7.586, 11.941], [1.66, 3.116, 2.26], [10.009, 2.366, 10.533], [9.877, 4.181, 8.993], [9.885, 0.47, 7.056], [2.339, 1.302, 7.567], [2.72, 6.186, 2.713], [0.551, 11.463, 3.702], [12.025, 11.402, 10.29], [11.263, 11.2, 0.233], [4.516, 1.447, 0.543], [11.665, 3.684, 7.206], [3.78, 9.909, 6.894], [6.982, 11.68, 11.66], [4.352, 2.323, 10.463], [8.316, 8.81, 6.257], [7.513, 4.65, 8.268], [2.705, 9.825, 4.071], [5.827, 6.38, 8.672], [3.241, 5.298, 10.459], [7.557, 6.604, 2.696], [0.578, 5.15, 8.651], [6.166, 5.06, 6.182], [12.222, 6.006, 6.536], [2.979, 2.552, 4.133], [5.985, 9.62, 5.735], [5.68, 5.962, 11.704], [3.788, 3.744, 0.575], [11.919, 3.207, 11.824], [4.077, 7.158, 5.567], [2.282, 11.67, 6.378], [11.375, 5.614, 10.287], [5.478, 5.512, 2.336], [10.575, 7.777, 10.028], [8.612, 9.56, 2.559], [10.58, 8.39, 1.339], [0.989, 0.945, 9.46], [11.714, 2.779, 1.828], [1.959, 5.046, 5.792], [9.926, 9.664, 4.675], [7.229, 6.918, 5.096], [3.592, 0.364, 3.522], [12.294, 9.145, 10.988], [1.198, 8.939, 1.525], [2.22, 8.563, 11.067], [6.826, 1.335, 0.603], [8.653, 5.534, 0.845], [10.895, 5.007, 1.355], [12.082, 8.492, 4.284], [3.851, 7.657, 0.446], [4.019, 10.646, 1.216], [11.2, 11.543, 5.405], [5.439, 11.201, 3.89], [5.284, 8.361, 3.048], [1.378, 5.851, 0.429], [10.776, 11.015, 8.336], [4.537, 4.42, 4.298], [6.906, 11.57, 1.981], [9.27, 9.183, 8.517], [1.664, 2.3, 11.263], [6.235, 3.768, 10.108], [1.137, 8.291, 6.261], [3.5, 4.722, 7.533], [11.245, 1.757, 8.571], [1.877, 1.097, 0.977], [1.394, 2.765, 5.941], [6.618, 8.929, 0.476], [7.116, 3.779, 0.052], [11.813, 6.809, 2.652], [5.615, 8.377, 9.948], [8.919, 10.686, 0.284], [3.481, 8.917, 9.088], [12.134, 0.402, 1.819]]}}, "run_times": ["melt and quenches on learned NEPs in LAMMPS, and an anneal on PET-MAD-S 1.6, 6 runs (100 atoms): 2,195 to 5,646 s each on 4 vCPUs (AMD EPYC, Intel Xeon).", "r²SCAN+rVV10 relaxation in VASP, 5 runs (100 atoms): 448 to 640 s each on 16 vCPUs (AMD EPYC).", "r²SCAN response to a field in VASP, with no result, 2 runs: 113 to 133 s each on 16 vCPUs (AMD EPYC).", "r²SCAN+rVV10 elastic constants in VASP, 5 runs (100 atoms): 1,161 to 1,687 s each on 16 vCPUs (AMD EPYC).", "HSE06 levels in VASP, 3 runs (100 atoms): 95 to 170 s each on 16 vCPUs (AMD EPYC).", "r²SCAN optical spectrum in VASP, 3 runs (100 atoms): 310 to 737 s each on 16 vCPUs (AMD EPYC, Intel Xeon).", "r²SCAN response to a field in VASP (100 atoms): 2,941 s on 16 vCPUs (AMD EPYC).", "r²SCAN+rVV10 force constants in VASP (100 atoms): 814 s on 16 vCPUs (AMD EPYC)."]}